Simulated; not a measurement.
{"formula": "Sc2Rh5GaB2", "space_group": "P4/mbm", "property": "surface energy and work function", "of": {"face": "(2 1 0)", "terminations": ["Sc, with Rh (out of Rh3Ga) at 0.11 Å and Sc at 0.82 Å beneath it as cut", "Sc, with Rh2Ga (out of Rh3Ga) at 0.10 Å and Sc at 0.82 Å beneath it as cut"]}, "method": {"name": "r²SCAN on a slab", "program": "dft", "known_error": "In our r²SCAN tests, work functions were 0.2 eV too low on average and up to 0.7 (37 faces of 16 crystals), and five elements' mean surface energies within 21% of measurement; compounds' are untested."}, "notes": ["The surface stress is rough: in our test on one face of a metal, it went from 0.8 to 1.9 N/m with the mesh and the thickness.", "The cut isn't flat, but goes round some atoms.", "The cut breaks 22.1 Sc–Rh (2.75 to 2.92 Å), 12.6 Rh–Ga (2.60 Å), 12.6 Rh–Rh (2.71 to 2.98 Å), 6.3 Sc–B (2.63 to 2.81 Å) and 3.2 Rh–B (2.24 Å) bonds per nm², for the two new faces together.", "The slab's two sides differ, so its energy and stress are their means, and any pair of numbers is in the order of the terminations.", "The slab is bare and stoichiometric. A learned potential (PET-OMat) chose its cut and starting positions, from which r²SCAN relaxed it, with its middle held. A reconstruction may have been missed, and no other thickness was tried."], "structure": {"cell": {"a": 9.256, "c": 3.06}, "sites": [["Sc", "4g", 0.1746, 0.6746, 0], ["Rh", "2c", 0, 0.5, 0.5], ["Rh", "8j", 0.0711, 0.2164, 0.5], ["Ga", "2a", 0, 0, 0], ["B", "4g", 0.3753, 0.8753, 0]], "relaxed_in": "r²SCAN", "starting_structure": "a measured one from the Crystallography Open Database", "slab": {"atoms": 60, "thickness_A": 12.4, "surface_cell": {"a": 3.06, "b": 20.7, "gamma": 90.0}}}, "values": {"mean_surface_energy_J_per_m2": 2.35, "work_function_eV": [4.27, 4.14], "mean_tensile_surface_stress_averaged_over_directions_N_per_m": 2.0, "outer_atoms_move_out_from_slab_middle_A": [{"Sc": -0.15}, {"Sc": -0.1}]}, "ground_state": {"method": "r²SCAN", "program": "dft", "energy_above_hull_meV_per_atom": 0, "magnetic_order": "none"}, "notes_on_the_results": {"notes": ["Another cut of this face gives 2.34 J/m², as the mean of its two sides."]}, "run_times": {"this_property": ["The learned potential PET-OMat, first guess at the structure, which DFT may not use (20 atoms): 9 s on 4 vCPUs (AMD EPYC).", "The learned potential PET-OMat, screening and relaxations of candidate slabs, 3 runs (at most 112 atoms): from 47 s (1 face) to 2.6 min (9 faces) on 16 vCPUs (AMD EPYC), summing to 4.8 min.", "r²SCAN relaxation in a fixed cell, 5 runs (cell with vacuum): from 42 s (40 atoms, 36 k-points, 5 steps) to 2.6 min (60 atoms, 24 k-points, 6 steps) on 16 vCPUs (AMD EPYC), summing to 8.5 min.", "r²SCAN single point, 9 runs: from 23 s (20 atoms, 900 k-points) to 1.9 min (60 atoms, 54 k-points, cell with vacuum) on 16 vCPUs (AMD EPYC), summing to 9.8 min.", "Together these used 6.2 vCPU-hours.", "These runs were for 5 cuts of its faces together."]}}